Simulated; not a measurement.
{"formula": "Ti5NbZn4", "space_group": "P4/mmm", "property": "plasma frequency and Fermi velocity", "method": {"name": "r²SCAN", "program": "The DFT code and BoltzTraP2 26.3.1", "known_error": "In our tests on 28 metals, its plasma frequencies missed the measured ones by 13% in the median and were mostly too high, most of all in the magnets Fe and FeSn, at 1.7 and 2.6 times the measured."}, "notes": ["BoltzTraP2 interpolated the bands from 456 irreducible k-points. The sums over the Fermi surface are at 300 K, without spin–orbit coupling. The plasma frequency is Drude's, unscreened. All electrons are taken to have one mean free path λ, which isn't calculated. Correlations that make electrons heavier are left out.", "These are the figures of the magnetic order that is given, and can change much with that order."], "caution": "The crystal's structure or ground state is in some doubt; see the notes after the results.", "values": {"plasma_frequency_eV": 2.15, "rms_fermi_velocity_1e5_m_per_s": 2.38, "resistivity_times_mean_free_path_1e-16_ohm_m2": 27.1, "lowest_plasma_frequency_eV": 1.18, "highest_plasma_frequency_eV": 2.49, "resistivity_times_mean_free_path_along_best_axis_1e-16_ohm_m2": 20.5, "resistivity_times_mean_free_path_along_worst_axis_1e-16_ohm_m2": 76.3}, "structure": {"cell": {"a": 3.224, "c": 15.302}, "sites": [["Ti", "1a", 0, 0, 0], ["Ti", "2g", 0, 0, 0.1958], ["Ti", "2g", 0, 0, 0.3947], ["Nb", "1d", 0.5, 0.5, 0.5], ["Zn", "2h", 0.5, 0.5, 0.0972], ["Zn", "2h", 0.5, 0.5, 0.2953]], "relaxed_in": "r²SCAN", "starting_structure": "a calculated one from the Alexandria database"}, "ground_state": {"method": "r²SCAN", "program": "dft", "energy_above_hull_meV_per_atom": 38, "magnetic_order": "antiferromagnetic"}, "notes_on_the_results": {"notes": ["The plasma frequency is 2.49 eV in the ab plane and 1.18 along c, with a root mean square of 2.15. On their own k-mesh, these sums have 0.50 states per eV and atom at the Fermi level.", "The resistivity times λ is 20.5 × 10⁻¹⁶ Ω m² in the ab plane and 76.3 along c, with a harmonic mean of 27.1.", "The remaining notes are on the crystal's structure and ground state.", "Only some starts reach its moments, and DFT often gives such a metal moments that the real one lacks, so this one's may not be real."]}, "run_times": {"this_property": ["r²SCAN single point with band energies, 7 runs (20 atoms, 288 k-points, spin-polarised): from 39 s (bands at 35 k-points) to 2.1 min (bands at 456 k-points) on 16 vCPUs (AMD EPYC), summing to 11 min.", "BoltzTraP2, band interpolation and Boltzmann transport, 4 runs (20 atoms): from 4 s (32 bands, 198 irreducible k-points) to 7 s (32 bands, 456 irreducible k-points) on 4 vCPUs (AMD EPYC), summing to 24 s.", "Together these used 2.9 vCPU-hours."]}}